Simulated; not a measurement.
{"reaction": "[ScMe3]2 → 2 ScMe3", "what": "Splitting the dimer of trimethylscandium, in the gas", "ligands": {"Me": "methyl"}, "about": "Each species is calculated as one uncharged molecule in vacuum, in its lowest form found, whatever its form in a real solid, liquid or vapour. Molecules are chosen to fill series, and some have never been made.", "series": ["Splitting the dimer of MMe3, in the gas", "Splitting the dimer of ScZ3, in the gas"], "method": {"program": "The DFT code, in Gaussian basis sets, with all electrons and scalar relativity (X2C).", "structures": "Shapes, conformers and spins were searched with the learned potential OrbMol-v2. The lowest few of each spin were then relaxed in PBE0-D3(BJ), which also gave the harmonic vibrations. That used x2c-TZVPPall on C and H, and the energies' basis on other atoms.", "energies": "Single points on those structures, each with a search for lower electronic states, in x2c-TZVPPall (quadruple zeta from K on) with added diffuse functions, and with no counterpoise correction. Open shells are unrestricted, and so is a singlet where that lowers it. Each species has the spin that is lowest in ωB97M-V, which is the main method. ωB97M(2) is a double hybrid.", "CCSD(T)": "On restricted Hartree–Fock orbitals, in x2c-TZVPPall, plus MP2's change on going to x2c-QZVPPall with added diffuse functions. Hf to Hg instead have cc-pwCVTZ-PP and cc-pwCVQZ-PP, with core potentials. The valence is correlated, with any shells just under it, and the rest is frozen. It isn't extrapolated to a complete basis.", "thermal_terms": "An ideal gas at 1 bar, of rigid rotors with PBE0-D3(BJ)'s unscaled harmonic vibrations. The entropy of modes under about 100 cm⁻¹ is damped by Grimme's formula. Only one conformer counts, so entropies and free energies of floppy molecules are rough. All the methods share these terms, and the spin–orbit shift.", "charges_and_bond_orders": "Intrinsic charges and spin populations come from the DFT code's own form of intrinsic atomic orbitals, and bond orders are Wiberg–Mayer indices in similar orbitals.", "spin_orbit_coupling": "Only degenerate radicals' first-order lowering is counted, from their PBE0 orbitals, or for a free atom from the DFT code's built-in PBE atom."}, "check_against_measurements": "This reaction counts as unchecked, as the check had too few cases like it. On 20 measured enthalpies of splitting dimers (halides of Li, Na, K, Al, Ga, In, Sn and Fe, and Al2Me6), ωB97M-V is off by a mean of 5 kJ/mol (3.1%), and passes the marks that were set beforehand.", "check_of_the_search": "Of 139 random reactions that were searched again, with 2.5 times the effort and other random starts, 0 of 263 species and 2 of 32 saddles came out over 4 kJ/mol lower. The largest fall in a barrier was 41 kJ/mol (13%). The reaction enthalpies moved by a mean of 0.1 kJ/mol (0.04%). That leaves out 1 whose repeat hadn't ended.", "doubts": ["Some of these results are doubtful; see the notes after them."], "products_less_reactants": {"enthalpy_at_298_K_kJ_per_mol": {"ωB97M-V": 209.3, "PBE0-D3(BJ)": 214.3, "r²SCAN-D4": 218.2, "ωB97M(2)": 224.4, "CCSD(T)": 239.6}, "agreement": "The 5 values agree on its sign. They span 30 kJ/mol, or 14% of ωB97M-V's.", "its_parts_kJ_per_mol": {"ωB97M-V electronic energy": 216.6, "spin–orbit shift": 0.0, "PBE0-D3(BJ) zero-point energy": -10.1, "heating to 298 K": 2.8}, "PBE0-D3(BJ)_entropy_at_298_K_J_per_mol_K": 217, "ωB97M-V_Gibbs_energy_at_1_bar_kJ_per_mol": {"298 K": 145, "500 K": 101, "700 K": 59}, "D3(BJ)_dispersion's_part_of_PBE0's_value_kJ_per_mol": 21.3}, "ceilings_on_the_rate": {"method": "A rough ceiling, as no path was searched: the equilibrium constant, times the rate at which the two products would rejoin if every collision of hard spheres 5 Å across did so, and at most kT/h. A barrier to rejoining, a change of spin or the need to line up makes the real rate lower, perhaps by powers of ten. It's the forward rate alone, in the high-pressure limit, so a small molecule at a reactor's pressure can be far slower, and a surface far faster. The rates aren't checked against measurements, and an error of 10 kJ/mol changes one 8-fold at 300 °C. The methods share their entropies, whose error can be tenfold too, and isn't in the spread.", "200 °C": {"log10_of_the_rate_per_s": {"ωB97M-V": -2.3, "PBE0-D3(BJ)": -2.9, "r²SCAN-D4": -3.3, "ωB97M(2)": -4.0, "CCSD(T)": -5.7}, "spread_across_methods_in_powers_of_ten": 3.3, "in_ωB97M-V": {"set_by": "the products' parting", "ΔH_kJ_per_mol": 207, "log10_of_the_prefactor_of_exp(−ΔH/RT)_per_s": 20.6}}, "300 °C": {"log10_of_the_rate_per_s": {"ωB97M-V": 1.6, "PBE0-D3(BJ)": 1.2, "r²SCAN-D4": 0.8, "ωB97M(2)": 0.2, "CCSD(T)": -1.1}, "spread_across_methods_in_powers_of_ten": 2.8, "in_ωB97M-V": {"set_by": "the products' parting", "ΔH_kJ_per_mol": 206, "log10_of_the_prefactor_of_exp(−ΔH/RT)_per_s": 20.4}}, "400 °C": {"log10_of_the_rate_per_s": {"ωB97M-V": 4.4, "PBE0-D3(BJ)": 4.0, "r²SCAN-D4": 3.7, "ωB97M(2)": 3.2, "CCSD(T)": 2.0}, "spread_across_methods_in_powers_of_ten": 2.4, "in_ωB97M-V": {"set_by": "the products' parting", "ΔH_kJ_per_mol": 205, "log10_of_the_prefactor_of_exp(−ΔH/RT)_per_s": 20.3}}}, "species": [{"species": "[ScMe3]2", "name": "trimethylscandium dimer", "formula": "C6H18Sc2", "spin": "singlet", "starts_relaxed": {"by the learned potential": 56, "by DFT, until clearly higher": 3}, "in_PBE0-D3(BJ)": {"bonds_to_the_centre": [{"ligand": "Me", "count": 4, "distances_Å": {"Sc–C": 2.18}, "bond_order": 0.8, "relaxed_force_constant_N_per_m": 161, "ligand's_intrinsic_charge_e": -0.48}, {"ligand": "Me", "count": 2, "binds": "bridging", "distances_Å": {"Sc–C": [2.295, 2.353]}, "sum_of_those_bonds'_orders": 0.86, "ligand's_intrinsic_charge_e": -0.43}], "angles_degrees": {"C–Sc–C": [97, 111, 114]}, "distance_between_the_centres_Å": 3.077, "bond_order_between_the_centres": 0.1, "centre's_charge_e": {"intrinsic": 1.38, "Bader": 1.91}, "dipole_moment_D": 0.02, "highest_filled_level_eV": -6.72, "orbital_gap_eV": 5.24, "zero_point_energy_kJ_per_mol": 532.2, "entropy_at_298_K_J_per_mol_K": 591, "strongest_harmonic_infrared_bands_[cm⁻¹,km/mol]": [[467, 264], [506, 203], [573, 296], [597, 171], [3075, 160]], "atoms_Å": "Sc 0.000 0.000 0.000; C -0.580 1.224 1.708; H 0.303 1.509 2.296; H -1.081 2.155 1.414; H -1.254 0.700 2.397; C 0.064 -0.369 -4.636; H 0.520 -1.325 -4.349; H 0.776 0.141 -5.296; H -0.815 -0.605 -5.251; C -1.522 2.695 -3.454; H -1.810 3.291 -2.578; H -0.911 3.342 -4.096; H -2.443 2.483 -4.013; Sc -0.509 0.842 -2.916; C -1.784 -0.408 -1.384; H -2.389 0.026 -0.569; H -1.608 -1.467 -1.126; H -2.488 -0.464 -2.226; C 1.281 1.239 -1.536; H 1.111 2.300 -1.789; H 1.879 0.804 -2.355; H 1.989 1.284 -0.697; C 1.020 -1.845 0.553; H 1.358 -2.418 -0.320; H 1.911 -1.627 1.157; H 0.395 -2.516 1.155"}}, {"species": "ScMe3", "name": "trimethylscandium", "formula": "C3H9Sc", "spin": "singlet", "starts_relaxed": {"by the learned potential": 16, "by DFT, until clearly higher": 1}, "in_PBE0-D3(BJ)": {"bonds_to_the_centre": [{"ligand": "Me", "count": 3, "distances_Å": {"Sc–C": 2.185}, "bond_order": 0.78, "relaxed_force_constant_N_per_m": 157, "ligand's_intrinsic_charge_e": -0.5}], "angles_degrees": {"C–Sc–C": [118]}, "centre's_charge_e": {"intrinsic": 1.49, "Bader": 1.93}, "dipole_moment_D": 1.62, "highest_filled_level_eV": -6.71, "orbital_gap_eV": 4.94, "zero_point_energy_kJ_per_mol": 261.0, "entropy_at_298_K_J_per_mol_K": 404, "strongest_harmonic_infrared_bands_[cm⁻¹,km/mol]": [[400, 91], [559, 310], [1148, 63], [3066, 67], [3084, 54]], "atoms_Å": "Sc 0.000 0.000 0.000; C 1.663 -1.226 0.710; H 1.302 -2.065 1.320; H 2.376 -0.663 1.323; H 2.235 -1.675 -0.113; C -0.073 2.093 0.621; H 0.455 2.246 1.571; H -1.098 2.460 0.754; H 0.408 2.763 -0.107; C -1.879 -1.005 -0.480; H -2.722 -0.564 0.068; H -1.855 -2.074 -0.237; H -2.137 -0.931 -1.546"}}], "notes_on_the_results": {"doubts": ["ωB97M-V's reaction energy is 30 kJ/mol below CCSD(T)'s 247 (both electronic), so the main value is unsure."], "remarks": ["The dimer is bridged by 2 Me."]}, "run_times": ["search over shapes, conformers and spins, with the learned potential OrbMol-v2, 2 runs (13 to 26 atoms): 34 to 315 s each on 4 vCPUs (AMD EPYC).", "PBE0-D3(BJ) relaxations and vibrations, in the DFT code (26 atoms): 416 s on 16 vCPUs (AMD EPYC).", "single points in four functionals, with PBE0's charges and bond orders, in the DFT code (26 atoms): 125 s on 16 vCPUs (AMD EPYC).", "PBE0-D3(BJ) relaxations and vibrations, in the DFT code (13 atoms): 121 s on 4 vCPUs (AMD EPYC).", "single points in four functionals, with PBE0's charges and bond orders, in the DFT code (13 atoms): 154 s on 4 vCPUs (AMD EPYC).", "CCSD(T) in a triple-zeta basis, and MP2 in a quadruple-zeta one, in the DFT code (26 atoms): 29 s on one H200.", "CCSD(T) in a triple-zeta basis, and MP2 in a quadruple-zeta one, in the DFT code (13 atoms): 39 s on 16 vCPUs (AMD EPYC)."]}